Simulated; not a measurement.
{"series": "Binding of C₂H₃O₂⁻, to give Cr(III) with n × acetate, at a net charge of +3 − n", "what_changes": "the number of ligands, n", "about": "These values are gathered from the members' own records, and the series may have further members that aren't given here. A pair of members is compared in the methods that have both. The methods disagree on it if two put it in opposite orders, each by more than any stated margin, and it's otherwise too close to tell if one is within that margin. Signs are counted likewise. A percentage is null where the mean size is within the margin. Agreement between methods doesn't show that they're right.", "quantities": [{"quantity": "log₁₀ K of binding, with 12 outer waters", "methods_and_checks": ["Single points in def2-TZVPD and SMD water, with any CCSD(T) in a local approximation (DLPNO) and near its basis limit, on B3LYP-D4's structures and vibrations of the lowest forms that a learned potential proposed, at 25 °C. Any CCSD(T) has ωB97M-V's outer waters. All methods share their arrangements, which scatter by about 6 kJ/mol a solute, so small differences between members may be chance. Against 553 binding constants that were measured, or follow from measured constants, ωB97M-V's values with 12 outer waters were 2.5 powers of ten off on average (50% of their mean size), with a mean error of +1.8. The other methods' average misses were: PBE0-D3(BJ) 3.3, r²SCAN-D4 2.9, CCSD(T) 2.5 (on 131). Between like-charged cases that differ only in the ion or the ligand, the 2741 changes were off by 67% of their measured mean size, and 92% of the 1754 of a power of ten or more had the right sign. Within one oxidation state, the 2708 changes were off by 67% of their measured mean size, and 92% of the 1736 of a power of ten or more had the right sign. The check of ωB97M-V, whose marks were 2 powers of ten, 50% and 85%, was missed."], "members": [{"member": "n = 1", "note": "[Cr(H₂O)₆]³⁺ + C₂H₃O₂⁻ ⇌ [Cr(C₂H₃O₂)(H₂O)₅]²⁺ + H₂O.", "ωB97M-V": 5.5, "PBE0-D3(BJ)": 5.1, "r²SCAN-D4": 5.2}, {"member": "n = 2", "note": "[Cr(C₂H₃O₂)(H₂O)₅]²⁺ + C₂H₃O₂⁻ ⇌ [Cr(C₂H₃O₂)₂(H₂O)₄]⁺ + H₂O.", "ωB97M-V": 3.5, "PBE0-D3(BJ)": 4.4, "r²SCAN-D4": 3.4}], "agreement": {"margin": 0.5, "all methods": {"on_each_member's_sign": {"agree": 2, "disagree": 0}, "on_each_pair's_order": {"agree": 1, "disagree": 0}}, "PBE0-D3(BJ) against ωB97M-V": {"on_each_member's_sign": {"agree": 2, "disagree": 0}, "on_each_pair's_order": {"agree": 1, "disagree": 0}, "mean_difference": 0.25, "mean_absolute_difference_as_percent_of_the_mean_size": 14.4, "mean_absolute_difference_in_changes_between_members_as_percent_of_their_mean_size": 65.0}, "r²SCAN-D4 against ωB97M-V": {"on_each_member's_sign": {"agree": 2, "disagree": 0}, "on_each_pair's_order": {"agree": 1, "disagree": 0}, "mean_difference": -0.2, "mean_absolute_difference_as_percent_of_the_mean_size": 4.4, "mean_absolute_difference_in_changes_between_members_as_percent_of_their_mean_size": 10.0}}}, {"quantity": "log₁₀ K of binding, with no outer waters", "methods_and_checks": ["Single points in def2-TZVPD and SMD water, with any CCSD(T) in a local approximation (DLPNO) and near its basis limit, on B3LYP-D4's structures and vibrations of the lowest forms that a learned potential proposed, at 25 °C. Each species' form was chosen by ωB97M-V, allowing for outer waters, and so needn't be its lowest without them, or in another method. Against 553 binding constants that were measured, or follow from measured constants, ωB97M-V's values with no outer waters were 9.3 powers of ten off on average (185% of their mean size), with a mean error of +9.3. The other methods' average misses were: PBE0-D3(BJ) 10.0, r²SCAN-D4 10.1, LC-ωPBE-D3(BJ) 10.4, CCSD(T) 9.1 (on 188). Between like-charged cases that differ only in the ion or the ligand, the 2741 changes were off by 121% of their measured mean size, and 93% of the 1754 of a power of ten or more had the right sign. Within one oxidation state, the 2708 changes were off by 120% of their measured mean size, and 93% of the 1736 of a power of ten or more had the right sign. The check of ωB97M-V, whose marks were 2 powers of ten, 50% and 85%, was missed."], "members": [{"member": "n = 1", "note": "[Cr(H₂O)₆]³⁺ + C₂H₃O₂⁻ ⇌ [Cr(C₂H₃O₂)(H₂O)₅]²⁺ + H₂O.", "ωB97M-V": 15.3, "PBE0-D3(BJ)": 16.3, "r²SCAN-D4": 17.1, "LC-ωPBE-D3(BJ)": 15.6}, {"member": "n = 2", "note": "[Cr(C₂H₃O₂)(H₂O)₅]²⁺ + C₂H₃O₂⁻ ⇌ [Cr(C₂H₃O₂)₂(H₂O)₄]⁺ + H₂O.", "ωB97M-V": 11.8, "PBE0-D3(BJ)": 12.5, "r²SCAN-D4": 13.1, "LC-ωPBE-D3(BJ)": 11.9}], "agreement": {"margin": 0.5, "all methods": {"on_each_member's_sign": {"agree": 2, "disagree": 0}, "on_each_pair's_order": {"agree": 1, "disagree": 0}}, "PBE0-D3(BJ) against ωB97M-V": {"on_each_member's_sign": {"agree": 2, "disagree": 0}, "on_each_pair's_order": {"agree": 1, "disagree": 0}, "mean_difference": 0.85, "mean_absolute_difference_as_percent_of_the_mean_size": 6.3, "mean_absolute_difference_in_changes_between_members_as_percent_of_their_mean_size": 8.6}, "r²SCAN-D4 against ωB97M-V": {"on_each_member's_sign": {"agree": 2, "disagree": 0}, "on_each_pair's_order": {"agree": 1, "disagree": 0}, "mean_difference": 1.55, "mean_absolute_difference_as_percent_of_the_mean_size": 11.4, "mean_absolute_difference_in_changes_between_members_as_percent_of_their_mean_size": 14.3}, "LC-ωPBE-D3(BJ) against ωB97M-V": {"on_each_member's_sign": {"agree": 2, "disagree": 0}, "on_each_pair's_order": {"agree": 1, "disagree": 0}, "mean_difference": 0.2, "mean_absolute_difference_as_percent_of_the_mean_size": 1.5, "mean_absolute_difference_in_changes_between_members_as_percent_of_their_mean_size": 5.7}}}, {"quantity": "the product's shortest bond from the centre to that ligand, in Å", "methods_and_checks": ["B3LYP-D4 in C-PCM water, with no outer waters. Each species' form was chosen by ωB97M-V, allowing for outer waters, and so needn't be its lowest without them, or in another method."], "members": [{"member": "n = 1", "note": "In [Cr(C₂H₃O₂)(H₂O)₅]²⁺.", "B3LYP-D4": 1.92}, {"member": "n = 2", "note": "In [Cr(C₂H₃O₂)₂(H₂O)₄]⁺.", "B3LYP-D4": 1.951}]}]}